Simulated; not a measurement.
{"formula": "Sb2S3", "space_group": "Pnma", "property": "Seebeck coefficient against doping and temperature", "of": {"carriers": "electrons"}, "method": {"name": "Boltzmann equation at a constant relaxation time, on r²SCAN's bands with spin–orbit coupling and without rVV10", "program": "Our DFT code and BoltzTraP2 26.3.1", "known_error": "In our only tests with gaps over 1 eV in r²SCAN, on three oxides and TiCoSb, whose gaps reach 2.2 eV, it fell short of all 14 measured coefficients, typically by a third. Our checks add no k-points between the lines that a note describes, so a value can occasionally be off by several times what they show, above all where many bands cross near an edge, as in a supercell."}, "notes": ["Each mass is that of one parabolic band with as many electrons and the same conductivity or Seebeck coefficient.", "While one sign of carrier conducts, the coefficient depends on how the relaxation time changes with energy, and not on its length. The second set of values has scattering in proportion to the density of states, which in doped crystals missed measurements by more, nearly always falling short, and sometimes had the wrong sign.", "The highest power factor is sought among the dopings of 10¹⁷ to 10²¹ per cm³ that give the coefficient the carriers' own sign, and leave the Fermi level within 0.5 eV of the gap.", "Doping only moves the Fermi level in the static crystal's bands, which is crude at 10²¹ per cm³. Phonon drag and polarons are left out, and whether the crystal can be so doped or so heated isn't calculated.", "The remaining notes are on the crystal's structure and ground state.", "The gap in r²SCAN+rVV10 is typically 20 to 30% too narrow, by our tests."], "caution": "Some of these results are doubtful; see the notes after them.", "structure": {"cell": {"a": 11.472, "b": 3.841, "c": 11.215}, "sites": [["Sb", "4c", 0.029, 0.25, 0.1734], ["Sb", "4c", 0.3525, 0.25, 0.9652], ["S", "4c", 0.0496, 0.25, 0.6224], ["S", "4c", 0.2048, 0.25, 0.3092], ["S", "4c", 0.376, 0.25, 0.5607]], "relaxed_in": "r²SCAN+rVV10", "starting_structure": "a measured one from the Crystallography Open Database"}, "values": {"net_doping_per_cm3": [1e+18, 1e+19, 1e+20, 1e+21], "seebeck_coefficient_microvolt_per_K": {"300 K": [-534, -338, -152, -25], "600 K": [-608, -410, -215, -52], "900 K": [-648, -451, -254, -79]}, "seebeck_coefficient_with_scattering_by_density_of_states_microvolt_per_K": {"300 K": [-484, -290, -123, 12], "600 K": [-576, -379, -189, -8], "900 K": [-616, -418, -222, -30]}, "seebeck_coefficient_by_axis_microvolt_per_K": {"a": {"300 K": [-520, -324, -140, null], "600 K": [-590, -392, -196, null], "900 K": [-644, -448, -255, null]}, "b": {"300 K": [-537, -340, -155, -22], "600 K": [-611, -413, -217, -45], "900 K": [-648, -450, -253, -68]}, "c": {"300 K": [-522, -325, -140, -48], "600 K": [-598, -400, -206, -94], "900 K": [-655, -459, -266, -128]}}, "conductivity_over_relaxation_time_1e18_per_ohm_m_s": {"300 K": [0.055, 0.55, 5.2, 35], "600 K": [0.048, 0.48, 4.6, 33], "900 K": [0.042, 0.42, 4.1, 30]}, "conductivity_over_relaxation_time_by_axis_1e18_per_ohm_m_s": {"a": {"300 K": [0.0081, 0.08, 0.71, null], "600 K": [0.0062, 0.062, 0.57, null], "900 K": [0.0051, 0.051, 0.48, null]}, "b": {"300 K": [0.13, 1.3, 13, 90], "600 K": [0.12, 1.2, 12, 83], "900 K": [0.11, 1.1, 10, 73]}, "c": {"300 K": [0.023, 0.23, 2.0, 11], "600 K": [0.018, 0.18, 1.7, 12], "900 K": [0.016, 0.16, 1.5, 13]}}, "undoped_seebeck_coefficient_microvolt_per_K": {"600 K": -588, "900 K": -426}, "undoped_seebeck_coefficient_with_scattering_by_density_of_states_microvolt_per_K": {"600 K": -713, "900 K": -625}, "undoped_seebeck_coefficient_by_axis_microvolt_per_K": {"a": {"600 K": 262, "900 K": 189}, "b": {"600 K": -834, "900 K": -583}, "c": {"600 K": 62, "900 K": 3}}, "undoped_conductivity_over_relaxation_time_1e18_per_ohm_m_s": {"600 K": 9.1e-06, "900 K": 0.0017}, "undoped_conductivity_over_relaxation_time_by_axis_1e18_per_ohm_m_s": {"a": {"600 K": 2e-06, "900 K": 0.00035}, "b": {"600 K": 2e-05, "900 K": 0.0039}, "c": {"600 K": 5e-06, "900 K": 0.0009}}, "undoped_carriers_of_each_sign_per_cm3": {"600 K": 140000000000000.0, "900 K": 3e+16}, "fermi_level_above_the_conduction_band_bottom_eV": {"300 K": [-0.1, -0.03, 0.04, 0.27], "600 K": [-0.25, -0.13, 0.0, 0.25], "900 K": [-0.42, -0.24, -0.05, 0.23]}, "conductivity_mass_in_electron_masses": {"300 K": [0.51, 0.52, 0.54, 0.81], "600 K": [0.59, 0.59, 0.61, 0.86], "900 K": [0.67, 0.67, 0.69, 0.95]}, "seebeck_mass_in_electron_masses": {"300 K": [1.4, 1.4, 1.3, 0.83], "600 K": [1.2, 1.2, 1.2, 0.88], "900 K": [1.1, 1.1, 1.1, 0.92]}, "highest_power_factor_over_relaxation_time_1e10_W_per_m_K2_s": {"300 K": 12, "600 K": 22, "900 K": 31}, "doping_at_that_power_factor_per_cm3": {"300 K": 9e+19, "600 K": 2e+20, "900 K": 3e+20}, "seebeck_coefficient_at_that_power_factor_microvolt_per_K": {"300 K": -158, "600 K": -174, "900 K": -178}, "gap_of_these_bands_eV": 1.43}, "ground_state": {"method": "r²SCAN+rVV10", "program": "our DFT code", "energy_above_hull_meV_per_atom": 0, "magnetic_order": "none"}, "notes_on_the_results": {"notes": ["The bands have a gap of 1.43 eV, against a gap of 1.50 eV without spin–orbit coupling.", "Within 0.3 eV of their bottom, the conduction bands have minima at a point near k = (0, 0, 0.36) (2 valleys) and at a point near k = (0, 0.26, 0) (2 valleys, 0.27 eV higher). Here k is in the reciprocal axes of the conventional cell. Valleys with a barrier of under 15 meV between them count as one. Where two bands cross, the interpolation can make the crossing look like a valley.", "The sums count the calculated bands' states within 1.2 eV of the band edges, with BoltzTraP2's limit on the Fermi function's argument (fd._FD_XMAX) set to 60. For the second set, our script finds the mean squared velocity at each energy in bins of 0.005 meV, on up to eight randomly shifted k-meshes.", "BoltzTraP2 interpolated the bands from 251 k-points that symmetry leaves distinct, and misses further points near the edges by about 2 meV. The crystal's lattice planes lie up to 11.5 Å apart, so each k-point near a band edge was put on a line of 12 across the zone, at right angles to those planes. As a check, the sums were repeated with lines of half as many, and with a Fourier series that is smoother from one line to the next, each time with other random shifts. That changes the given tables of Seebeck coefficients and conductivities by 5% or less, with a coefficient's size taken as at least 86 μV/K and at most 500. Any that it changes by over 5%, or doesn't give, is null, as is an axis's coefficient wherever its conductivity is. So is any mass or power factor that rests on one, or itself changes by over 10%, or whose best doping isn't settled.", "The undoped values hang on the gap, and the coefficient above all on the assumption that electrons and holes have the same relaxation time. At 600 and 900 K they hold only for a perfect crystal, since a real one's defects can outnumber so few carriers. At 300 K so few carriers cross the gap that they aren't given.", "The values without an axis are for grains of all orientations side by side. It can conduct under 5% as well along a as it does at best, so the coefficient there is of little use, and a few carriers of the other sign can set it.", "The remaining notes are on the crystal's structure and ground state.", "Only estimates put some other structures of this formula higher, so one may still be lower. They rest partly on a stored DFT result in ABINIT's r²SCAN, shifted by a fit to the scale of our DFT code's r²SCAN+rVV10, and partly on a structure that a learned potential relaxed, and DFT didn't."]}, "run_times": {"this_property": ["Our DFT code, r²SCAN single point, 2 runs (20 atoms): 10 s (20 k-points) and 14 s (90 k-points) on 4 vCPUs.", "Our DFT code, r²SCAN single point with band energies, 5 runs (20 atoms, 20 k-points): from 15 s (bands at 8 k-points) to 35 s (bands at 16 k-points) on 4 vCPUs, summing to 1.9 min.", "Our DFT code, r²SCAN+SOC single point with band energies, 4 runs (20 atoms, 20 k-points): from 27 s (bands at 24 k-points) to 2.4 min (bands at 121 k-points) on 16 vCPUs, summing to 4.4 min.", "BoltzTraP2, band interpolation and Boltzmann transport, 3 runs (20 atoms, 18 bands): from 14 s to 14 s (both of those: 251 irreducible k-points) on 4 vCPUs (AMD EPYC), summing to 42 s.", "BoltzTraP2, band interpolation and search for valleys (20 atoms, 18 bands, 136 irreducible k-points): 2 s on 4 vCPUs (AMD EPYC).", "Together these used 82 vCPU-minutes."]}}